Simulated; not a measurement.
{"formula": "MnPF", "space_group": "P-1", "property": "relaxed structure and formation energy", "method": {"name": "r²SCAN", "program": "dft", "known_error": "On oxides and halides in our tests, it missed measured formation enthalpies by 0.07 eV per atom and volumes by 1% on average. Its competing phases and elements may have used any of our builds. Put on one zero, their energies agreed within 0.13 meV per atom in nine of ten, but about one magnetic run in fifty ended in another state."}, "notes": ["DFT took every step of the relaxation. No distortion of lower symmetry was looked for, except any that an order of spins or orbitals brings, so the crystal may be unstable against one.", "The hull is built from a list of measured and predicted phases of these elements, in the same method. Most of those were relaxed by a learned potential and then loosely by DFT, which in a few left the potential's cell as it was.", "In our tests the cohesive energies of 22 transition metals missed by 0.4 eV per atom on average, and a compound carries its elements' errors in proportion.", "Our list of phases has no other structure of this formula, so none was compared.", "r²SCAN can choose the wrong magnetic order, or give one to a crystal that really has none."], "caution": "Some of these results are doubtful; see the notes after them.", "structure": {"cell": {"a": 3.79, "b": 4.452, "c": 6.075, "alpha": 101.01, "beta": 99.12, "gamma": 103.18}, "sites": [["Mn", "2i", 0.1751, 0.4382, 0.257], ["P", "2i", 0.2696, 0.9274, 0.0821], ["F", "2i", 0.2434, 0.3949, 0.6047]], "relaxed_in": "r²SCAN", "before_relaxation": {"source": "a calculated one from the Alexandria database", "space_group": "P-1", "cell": {"a": 3.889, "b": 4.411, "c": 6.443, "alpha": 100.95, "beta": 98.39, "gamma": 101.25}, "sites": [["Mn", "2i", 0.188, 0.4647, 0.2711], ["P", "2i", 0.2629, 0.9292, 0.069], ["F", "2i", 0.2447, 0.3828, 0.5973]]}}, "values": {"formation_energy_eV_per_atom": -1.464, "energy_above_hull_meV_per_atom": 202, "cohesive_energy_eV_per_atom": 3.96, "band_gap_eV": 0.23, "gap_is_direct": false, "least_direct_gap_eV": 0.69, "density_g_per_cm3": 3.64, "volume_Å3_per_atom": 15.96, "magnetic_order": "antiferromagnetic", "kind_of_order_is_decided_in_this_method": true, "net_moment_μB_per_formula_unit": 0.0, "dimensions_of_bonding": 3, "is_polar": false, "nearest_neighbours_Å": {"Mn–F": 2.12, "P–P": 2.18}, "neighbours": {"Mn": "3 F (1 at 2.12, 1 at 2.13 and 1 at 2.14 Å) and 3 P (1 at 2.45, 1 at 2.47 and 1 at 2.58 Å) [distorted MnF₃P₃ trigonal prism]", "P": "2 P at 2.18 and 2.41 Å and 3 Mn (1 at 2.45, 1 at 2.47 and 1 at 2.58 Å)", "F": "3 Mn (1 at 2.12, 1 at 2.13 and 1 at 2.14 Å)"}, "shortest_distances_of_other_pairs_Å": {"Mn–Mn": 3.39}, "lowest_mixture_of_other_formulas": [{"formula": "MnF2", "space_group": "P4_2/mnm", "share_of_atoms": 0.5, "formation_energy_eV_per_atom": -2.892, "structure_is_from": "the Materials Project"}, {"formula": "MnP4", "space_group": "P-1", "share_of_atoms": 0.278, "formation_energy_eV_per_atom": -0.347, "structure_is_from": "the Materials Project"}, {"formula": "MnP", "space_group": "Pnma", "share_of_atoms": 0.222, "formation_energy_eV_per_atom": -0.558, "structure_is_from": "the Materials Project"}], "energy_above_that_mixture_meV_per_atom": 202}, "notes_on_the_results": {"notes": ["Through its 3 P and 3 F, Mn shares edges with 4 Mn, and corners with 4 Mn (Mn–F/P–Mn 125 to 126°).", "Started from a learned potential's guess instead, DFT relaxes the crystal into another form, which isn't clearly lower.", "The formation energy is relative to antiferromagnetic δ-Mn (lower in r²SCAN than its usual form), black P (measured enthalpies usually start from red P or else from white P, which lies higher) and F₂ molecules.", "The band gap is indirect, from a point near k = (0.19, 0.17, −0.44) to Γ. The least direct gap lies at a point near k = (0.1, 0.07, −0.24). Here k is in the reciprocal axes of the conventional cell.", "Without a U, the gap in r²SCAN of a compound with moments on an open d shell can be several times too narrow."]}, "run_times": {"relaxation_and_ground_state": ["The learned potential PET-OMat, first guess at the structure, which DFT may not use (6 atoms): 11 s on 4 vCPUs (AMD EPYC).", "r²SCAN single point, 2 runs (6 atoms, spin-polarised): 10 s (108 k-points) and 10 s (105 k-points) on 4 vCPUs (AMD EPYC).", "r²SCAN single point, 44 runs (spin-polarised): from 7 s (12 atoms, 240 k-points, light settings) to 38 s (24 atoms, 288 k-points) on 16 vCPUs, summing to 8.9 min.", "r²SCAN relaxation, 15 runs (spin-polarised): from 12 s (6 atoms, 140 k-points, 6 steps) to 58 s (24 atoms, 135 k-points, 9 steps) on 16 vCPUs (AMD EPYC), summing to 8.0 min.", "r²SCAN single point with band energies, 4 runs (6 atoms, 448 k-points, spin-polarised): from 12 s (bands at 37 k-points) to 21 s (bands at 651 k-points) on 16 vCPUs (AMD EPYC), summing to 62 s.", "Together these used 4.8 vCPU-hours."]}}